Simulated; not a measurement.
{"formula": "Pb7SnTe8", "space_group": "Fm-3m", "property": "phonon spectrum", "method": {"name": "harmonic phonons by finite displacements in r²SCAN+rVV10", "program": "The DFT code for the forces and phonopy 4.13 for the interpolation, with our own scripts for the force constants and sums", "known_error": "In our tests of r²SCAN on insulators without moments, the highest optical frequency at Γ, without any longitudinal shift, was typically 1.3% from the measured one (91 crystals) and the entropy at 298 K 1.2% (62), with nine in ten within about 6 and 4%, but one soft polar mode was 30% too low."}, "notes": ["The force constants are from frozen waves at 3 distinct wavevectors, on a superlattice that is at least 18 Å across.", "The LO–TO splitting is from Born charges and ε∞ found by perturbation theory with r²SCAN.", "The optical frequencies at Γ are without the shift of the longitudinal modes.", "The sums over the modes are given whether or not the crystal survives to each temperature, and leave out anharmonicity and thermal expansion.", "An instability between the calculated wavevectors could be missed, as could a weak one to a uniform strain.", "The Debye temperature is that of a Debye spectrum with the same mean frequency, and can lie far from the usual one, which rests on the sound waves.", "The dispersion's lines are in the reciprocal axes of the conventional cell, and run from Γ up to the wave that doubles the primitive cell. A point with * is interpolated, which is least sure for the lowest branches, and can make a real mode imaginary. At ζ = 0 the longitudinal modes have their shift for that direction.", "The vibrations are calculated without spin–orbit coupling, which can shift them with such heavy atoms.", "The remaining notes are on the crystal's structure and ground state.", "Without spin–orbit coupling, the gap in r²SCAN+rVV10 of a compound of Pb, Bi or Po can be far wider than the real one, as it is in PbTe and Bi₂Te₃.", "With spin–orbit coupling a gap in r²SCAN+rVV10 is usually too narrow, so it needn't be nearer the real one than the gap without."], "structure": {"cell": {"a": 12.943}, "sites": [["Pb", "4a", 0, 0, 0], ["Pb", "24d", 0, 0.25, 0.25], ["Sn", "4b", 0.5, 0.5, 0.5], ["Te", "8c", 0.25, 0.25, 0.25], ["Te", "24e", 0.2527, 0, 0]], "relaxed_in": "r²SCAN+rVV10", "starting_structure": "an ordered model of a disordered alloy, made by putting other elements into a structure from the Materials Project or the Crystallography Open Database and relaxing it with the learned potential PET-OMat"}, "values": {"has_imaginary_modes": false, "highest_frequency_cm-1": 124, "optical_frequencies_at_gamma_cm-1": [16, 16, 16, 25, 25, 25, 29, 29, 29, 36, 36, 36, 56, 56, 56, 56, 56, 58, 58, 58, 62, 62, 62, 71, 71, 71, 78, 78, 78, 93, 93, 93, 98, 98, 98, 100, 100, 100, 100, 100, 100, 103, 111, 111, 111], "highest_longitudinal_frequency_at_gamma_cm-1": 120, "frequencies_at_zone_boundary_cm-1": {"X": [23, 23, 23, 23, 33, 33, 33, 35, 35, 35, 35, 36, 48, 48, 54, 54, 55, 55, 55, 64, 64, 66, 69, 72, 72, 74, 74, 74, 74, 77, 77, 77, 82, 82, 88, 88, 90, 95, 98, 98, 98, 100, 102, 103, 106, 108, 108, 108], "L": [38, 38, 39, 39, 42, 42, 42, 42, 43, 44, 44, 45, 45, 45, 45, 48, 57, 60, 61, 61, 62, 64, 67, 67, 82, 82, 82, 82, 88, 88, 89, 89, 89, 89, 91, 91, 93, 93, 93, 93, 99, 100, 103, 103, 105, 105, 121, 124]}, "dispersion_cm-1": {"(ζ, 0, 0)": {"ζ = 0": [0, 0, 0, 16, 16, 25, 25, 25, 25, 29, 29, 35, 36, 36, 56, 56, 56, 56, 56, 57, 58, 58, 60, 62, 62, 71, 71, 71, 78, 78, 78, 93, 93, 93, 98, 98, 98, 100, 100, 100, 100, 100, 100, 103, 111, 111, 111, 120], "ζ = 1/2*": [19, 19, 29, 29, 31, 31, 37, 37, 42, 43, 44, 44, 44, 45, 46, 46, 47, 54, 56, 56, 58, 58, 63, 63, 74, 74, 77, 78, 78, 82, 84, 86, 86, 91, 92, 93, 93, 96, 98, 98, 100, 100, 100, 104, 111, 112, 112, 123], "ζ = 1": [23, 23, 23, 23, 33, 33, 33, 35, 35, 35, 35, 36, 48, 48, 54, 54, 55, 55, 55, 64, 64, 66, 69, 72, 72, 74, 74, 74, 74, 77, 77, 77, 82, 82, 88, 88, 90, 95, 98, 98, 98, 100, 102, 103, 106, 108, 108, 108]}, "(ζ, ζ, 0)": {"ζ = 0": [0, 0, 0, 16, 16, 25, 25, 25, 25, 29, 29, 35, 36, 36, 56, 56, 56, 56, 56, 57, 58, 58, 60, 62, 62, 71, 71, 71, 78, 78, 78, 93, 93, 93, 98, 98, 98, 100, 100, 100, 100, 100, 100, 103, 111, 111, 111, 120], "ζ = 1/2*": [26, 33, 35, 36, 38, 40, 40, 40, 41, 41, 45, 45, 47, 47, 48, 49, 52, 56, 56, 58, 60, 70, 71, 73, 73, 75, 77, 79, 80, 85, 86, 86, 89, 90, 90, 91, 92, 94, 96, 96, 97, 98, 102, 103, 108, 112, 114, 122], "ζ = 1": [23, 23, 23, 23, 33, 33, 33, 35, 35, 35, 35, 36, 48, 48, 54, 54, 55, 55, 55, 64, 64, 66, 69, 72, 72, 74, 74, 74, 74, 77, 77, 77, 82, 82, 88, 88, 90, 95, 98, 98, 98, 100, 102, 103, 106, 108, 108, 108]}, "(ζ, ζ, ζ)": {"ζ = 0": [0, 0, 0, 16, 16, 25, 25, 25, 25, 29, 29, 35, 36, 36, 56, 56, 56, 56, 56, 57, 58, 58, 60, 62, 62, 71, 71, 71, 78, 78, 78, 93, 93, 93, 98, 98, 98, 100, 100, 100, 100, 100, 100, 103, 111, 111, 111, 120], "ζ = 1/4*": [22, 22, 31, 31, 31, 32, 35, 35, 36, 43, 44, 44, 51, 51, 52, 53, 53, 53, 53, 55, 55, 56, 71, 71, 74, 77, 80, 81, 81, 82, 83, 83, 84, 85, 85, 94, 94, 97, 99, 99, 100, 101, 101, 107, 112, 112, 118, 122], "ζ = 1/2": [38, 38, 39, 39, 42, 42, 42, 42, 43, 44, 44, 45, 45, 45, 45, 48, 57, 60, 61, 61, 62, 64, 67, 67, 82, 82, 82, 82, 88, 88, 89, 89, 89, 89, 91, 91, 93, 93, 93, 93, 99, 100, 103, 103, 105, 105, 121, 124]}}, "density_of_states": {"bin_width_cm-1": 10, "percent_of_modes": [0, 0, 4, 14, 12, 9, 8, 13, 12, 14, 9, 4, 1]}, "mean_frequency_cm-1": 70, "mean_frequency_by_element_cm-1": {"Pb": 54, "Sn": 66, "Te": 84}, "debye_temperature_of_the_mean_frequency_K": 133, "widest_gap_cm-1": 0, "zero_point_energy_meV_per_atom": 12.9, "vibrational_free_energy_meV_per_atom": {"50 K": 10, "100 K": -1, "200 K": -39, "298 K": -90, "600 K": -290, "1000 K": -616}, "vibrational_entropy_J_per_K_mol_atoms": {"50 K": 13.8, "100 K": 28.1, "200 K": 44.6, "298 K": 54.4, "600 K": 71.7, "1000 K": 84.4}, "isochoric_heat_capacity_J_per_K_mol_atoms": {"50 K": 17.8, "100 K": 22.7, "200 K": 24.4, "298 K": 24.7, "600 K": 24.9, "1000 K": 24.9}, "isochoric_specific_heat_at_298_K_J_per_g_K": 0.152, "mean_on_site_force_constant_N_per_m": {"Pb": 42, "Sn": 35, "Te": 56}, "rms_displacement_along_one_axis_at_298_K_Å": {"Pb": 0.136, "Sn": 0.151, "Te": 0.108}, "rms_displacement_along_one_axis_at_0_K_Å": {"Pb": 0.042, "Sn": 0.05, "Te": 0.042}}, "ground_state": {"method": "r²SCAN+rVV10", "program": "dft", "energy_above_hull_meV_per_atom": 2, "magnetic_order": "none"}, "notes_on_the_results": {"notes": ["The zone's boundary is listed only where a wave doubles the cell. The softest mode there has 75% of its kinetic energy on Pb and 18% on Te, and moves the atoms mostly across the wavevector.", "The spectrum has no gap wider than 6 cm⁻¹."]}, "run_times": {"this_property": ["r²SCAN+rVV10 single point (16 atoms, 128 k-points): 35 s on 4 vCPUs (Intel Xeon).", "r²SCAN+rVV10 single point, 17 runs: from 33 s (16 atoms, 128 k-points) to 3.8 min (32 atoms, 64 k-points) on 16 vCPUs, summing to 22 min.", "r²SCAN DFPT permittivity and Born charges with their ground state (16 atoms, 4×4×4 k-mesh, 7×7×7 k-mesh for the density and further k-points of its own for the field's response): 75 s on 16 vCPUs (AMD EPYC).", "phonopy, phonon spectrum and thermal properties from given force constants (16 atoms): 3 s on 4 vCPUs (Intel Xeon).", "phonopy, phonon density of states from given force constants (16 atoms): 3 s on 4 vCPUs (AMD EPYC).", "phonopy, phonon dispersion from given force constants (16 atoms): 1 s on 4 vCPUs (AMD EPYC).", "Together these used 6.1 vCPU-hours."]}}